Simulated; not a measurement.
{"formula": "Na2NpCl5", "space_group": "Cmcm", "property": "effective masses", "method": {"name": "r²SCAN+rVV10 without spin–orbit coupling or phonons, as the bare bands' conductivity masses, averaged over each edge's carriers at 300 K", "program": "The DFT code and BoltzTraP2 26.3.1"}, "notes": ["A carrier's mass is the harmonic mean over directions.", "The distance to the next band is the least at one k-point, among the states within 0.1 eV of the edge.", "A density-of-states mass is that of one band with both spins which would hold as many carriers.", "The moments are held in their order, which a real crystal may have lost at 300 K. Another order, even of nearly the same energy, can halve or double a heavy mass.", "Values are capped at 50 mₑ. A heavier mass is only rough, and the interpolation's noise can make it far too light.", "In reality an actinide's 5f bands are much changed by spin–orbit coupling and by correlation, which are left out, so the figures for any edge that is made of them are only a rough guide.", "Coordinates of k are in the reciprocal axes of the conventional cell.", "The remaining notes are on the crystal's structure and ground state.", "A partly filled 5f shell has several states in r²SCAN, and a calculation can end in one that is up to 0.1 eV per atom above the lowest, with another gap and another ranking of the magnetic orders.", "The ground state's moments on neptunium are the spins alone, without the orbital moments that spin–orbit coupling brings. The real moments on neptunium, and their order, may be quite different, or they may vanish.", "r²SCAN puts the filled 5f levels of neptunium too high and the empty ones too low, so the real gap may be much wider than r²SCAN's, as it was by 1.5 to 2 eV in our tests of three dioxides.", "r²SCAN+rVV10 can choose the wrong magnetic order, or give one to a crystal that really has none."], "caution": "Some of these results are doubtful; see the notes after them.", "values": {"electron_mass_mₑ": 19, "electron_masses_by_direction_mₑ": {"along a": 6.3, "along c": "over 50", "along b": "over 50"}, "electron_density_of_states_mass_mₑ": 12, "effective_density_of_conduction_states_at_300_K_per_cm3": 1.1e+21, "conduction_bottom_at": "zone-boundary point k = (0, 1, 0)", "distance_to_the_next_conduction_band_of_its_spin_eV": 0.0, "distance_to_the_conduction_bottom_of_the_other_spin_eV": 0.79, "hole_mass_mₑ": 36, "hole_masses_by_direction_mₑ": {"along c": 14, "along a": "over 50", "along b": "over 50"}, "hole_density_of_states_mass_mₑ": 16, "effective_density_of_valence_states_at_300_K_per_cm3": 1.5e+21, "valence_top_at": "Γ", "distance_to_the_next_valence_band_of_its_spin_eV": 0.0, "distance_to_the_valence_top_of_the_other_spin_eV": 2.38}, "structure": {"cell": {"a": 5.385, "b": 13.178, "c": 13.746}, "sites": [["Na", "8f", 0, 0.147, 0.0518], ["Np", "4c", 0, 0.8027, 0.25], ["Cl", "4c", 0, 0.2461, 0.25], ["Cl", "8f", 0, 0.0458, 0.621], ["Cl", "8f", 0, 0.3139, 0.581]], "relaxed_in": "r²SCAN+rVV10", "starting_structure": "a calculated one from the Alexandria database"}, "ground_state": {"method": "r²SCAN+rVV10", "program": "dft", "energy_above_hull_meV_per_atom": 108, "magnetic_order": "ferromagnetic", "kind_of_order_is_decided_in_this_method": false}, "notes_on_the_results": {"notes": ["The conduction band comes within 0.02 eV of its bottom at Γ too.", "Electrons, whose edge lies at the zone-boundary point k = (0, 1, 0): 6.35 mₑ along a, 610 along c and over 740 along b, with a harmonic mean of 18.7. Their band comes within 0.02 eV of that edge at Γ, where the gap counts as direct. Their density-of-states mass, that of one band with both spins which would hold as many carriers as all their valleys do, is 12.3 mₑ. At the edge's own wavevector, the next band of its spin lies 0.01 eV higher. Among the states within 0.1 eV of the edge, that vertical distance falls to zero. The other spin's edge lies about 0.79 eV higher.", "Holes, whose edge lies at Γ: 13.6 mₑ along c, 110 along a and 1200 along b, with a harmonic mean of 36.1. Their density-of-states mass, that of one band with both spins which would hold as many carriers as all their valleys do, is 15.5 mₑ. At the edge's own wavevector, the next band of its spin lies 0.06 eV lower. Among the states within 0.1 eV of the edge, that vertical distance falls to zero. The other spin's edge lies about 2.38 eV lower.", "The gap of these bands, 1.82 eV, is well under HSE06's, 3.77, so their edges may be other states than the real ones, or have other shapes.", "A check of the slopes at some points suggests that the interpolation makes the holes about 9% too heavy.", "The remaining notes are on the crystal's structure and ground state.", "The magnetic order is undecided, since the lowest states are too close to rank with confidence."], "on_the_method": {"known_error": "We have no test on magnets or on bands as narrow as its electrons' and holes', whose masses depend strongly on the functional, and whose real carriers often hop as small polarons."}}, "run_times": {"this_property": ["r²SCAN+rVV10 single point with band energies, 5 runs (16 atoms, 80 k-points, spin-polarised): from 20 s (bands at 1 k-point) to 3.4 min (bands at 320 k-points) on 16 vCPUs, summing to 8.9 min.", "BoltzTraP2, band interpolation and Boltzmann transport (16 atoms, 14 bands, 115 irreducible k-points): 6 s on 4 vCPUs (AMD EPYC).", "Together these used 2.4 vCPU-hours."]}}